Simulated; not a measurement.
{"property": "binding energies and charge levels of a defect pair", "host": "diamond", "formula": "C", "space_group": "Fd-3m", "defect": "S on a site of C next to a vacancy of C", "symbol": "S_C–v_C", "method": "The defects' values and the gaps are calculated by DFT, and not measured. The main ones are the hybrid HSE06's, with r²SCAN's beside them where those were obtained. The program is the DFT code, a plane-wave PAW code, at 420 eV, with one mean-value k-point in each supercell. In every functional the cell is held at r²SCAN's lattice, and the host's sites and the distances between them are r²SCAN's. At each charge r²SCAN relaxed many starts in the small cell (sites, bonds made or broken, spins and random moves), and the best of those in the main cell. HSE06 then relaxed the best few at the charges that might be stable, with further starts where a carrier might settle on one atom. In the main cell the lowest states' energies add r²SCAN's change from that k-point to a 2×2×2 mesh. Charged cells have Kumagai and Oba's correction (Phys. Rev. B 89, 195205), by our own code, with the static permittivity. Band edges are the perfect crystal's in the same functional, a hybrid's from a coarse mesh plus r²SCAN's change to a fine one, and they aren't shifted to the measured gap. As a check of the size, r²SCAN's lowest structures were relaxed again in the large cell. There is no spin–orbit coupling, dispersion term or vibrational energy. Each run's spin is collinear and fixed. Open shells with no net spin were tried only on dangling bonds in a covalent crystal, or where some moments had turned over by themselves. Holes on separate anions were mostly tried only with parallel spins, so their net spin is undecided.", "known_error": "Against 60 measured levels of pairs, most of them in Si and none a deep one in an oxide, this method's HSE06 missed by 0.09 eV on average and by at most 0.42, so close levels or spins may be in the wrong order, and 14 of the 60 came out metastable or at or beyond a band's edge. Against 18 measured binding energies HSE06 missed by 0.21 eV on average and by at most 0.74, nearly always binding too strongly. Other functionals' values weren't checked against measurements. Levels in wide-gap oxides and nitrides are probably less sure, since they move with the share of exact exchange. The large cell moved about 95% of r²SCAN's levels and bindings by 0.09 eV or less, though it tends to move a layered host's further. Searching 61 defects again, with three times the random moves, found a lower state in HSE06 for 5 of them, by 0.2 to 0.5 eV, and at 7 of 183 stable charges.", "definitions": "The two parts are nearest neighbours of their kinds of site, and an interstitial lies beside its partner or on an atom beside it. A binding energy is the separate parts' energy less the pair's, so it's positive where they attract. At a fixed charge the parts share it in the cheapest way that their counted states allow, which may leave a hole (h⁺) or an electron (e⁻) to the crystal. At a given Fermi level each has its own stable charge, and electrons come and go at that level. A neutral defect is the lowest of its neutral state and its charged ones with their carriers given to the crystal, at the band's edge or self-trapped. Each charge has the lowest sites, shape and spin that were found for it, so a level may join states on unlike sites. Levels are thermodynamic. Stable charges, structures and unlabelled values are HSE06's. A level at or just beyond an edge is of a localised state, and may lie inside the real gap, above all where HSE06's is too narrow. Another functional's values are for the same charges, from its own valence band, and may lie outside its own gap. They're left out where no such state was obtained in it, or its lowest isn't counted. A state isn't counted if a carrier has over 30% of its weight spread on the far half of the atoms, so shallow, hydrogen-like levels are missing, and such a donor or acceptor shows as charged across the gap. Nor is one in which the host breaks down at an extreme charge, by joining its anions with more holes than the parts bring or by further atoms leaving their sites, though most that have a milder charge's shape do count, as do most pairs with v_O at +2. Such states weren't searched in full. A state's energy is its cell's less the perfect cell's, with its electrons exchanged at the valence band's top and no reservoir for its atoms. Its nearest atoms are in Å from its middle. An atom's moment is the spin in its share of the cell, which can be a neighbour's dangling bond's. A small v is a vacancy.", "notes_with_values_in_HSE06_unless_they_name_another_method": ["Some of these results are doubtful; see the notes after them."], "band_gap_eV": {"HSE06": 5.3, "r2SCAN": 4.36}, "binding_energies": {"at_fixed_charge": [{"reaction": "S_C(+1) + v_C(-1) → S_C–v_C(0)", "binding_eV": {"HSE06": 9.39, "r2SCAN": 9.15, "r2SCAN_in_the_large_cell": 9.15}}, {"reaction": "S_C(0) + v_C(-1) → S_C–v_C(-1)", "binding_eV": {"HSE06": 9.52, "r2SCAN": 9.4, "r2SCAN_in_the_large_cell": 9.33}}, {"reaction": "S_C(0) + v_C(-2) → S_C–v_C(-2)", "binding_eV": {"HSE06": 9.71, "r2SCAN": 9.61, "r2SCAN_in_the_large_cell": 9.5}}], "by_fermi_level_in_HSE06": [{"fermi_level": "the valence band's top", "reaction": "S_C(+2) + v_C(+2) + 4 e⁻ → S_C–v_C(0)", "binding_eV": {"HSE06": 3.65}}, {"fermi_level": "mid-gap", "reaction": "S_C(+1) + v_C(-1) → S_C–v_C(0)", "binding_eV": {"HSE06": 9.39}}, {"fermi_level": "the conduction band's bottom", "reaction": "S_C(-1) + v_C(-2) → S_C–v_C(-2) + e⁻", "binding_eV": {"HSE06": 9.62}}], "between_neutral_defects_in_HSE06": {"binding_eV": {"HSE06": 10.91}, "with_their_carriers_in_the_crystal": []}}, "stable_charges_in_HSE06": [0, -1, -2], "charge_transition_levels": [{"transition": "(0/-1)", "above_valence_band_eV": {"HSE06": 3.63, "r2SCAN": 3.02, "r2SCAN_in_the_large_cell": 3.04}, "below_conduction_band_in_HSE06_eV": 1.67}, {"transition": "(-1/-2)", "above_valence_band_eV": {"HSE06": 4.6, "r2SCAN": 4.0, "r2SCAN_in_the_large_cell": 4.02}, "below_conduction_band_in_HSE06_eV": 0.71}], "levels_at_or_just_beyond_an_edge_in_HSE06": [{"transition": "(+1/0)", "above_valence_band_eV": {"HSE06": 0.0, "r2SCAN": -0.21, "r2SCAN_in_the_large_cell": -0.14}, "below_conduction_band_in_HSE06_eV": 5.3}], "parts_alone": {"S_C": {"stable_charges_in_HSE06": [2, 1, 0, -1], "charge_transition_levels": [{"transition": "(+2/+1)", "above_valence_band_eV": {"HSE06": 2.47, "r2SCAN": 1.88, "r2SCAN_in_the_large_cell": 1.86}, "below_conduction_band_in_HSE06_eV": 2.84}, {"transition": "(+1/0)", "above_valence_band_eV": {"HSE06": 3.76, "r2SCAN": 3.28, "r2SCAN_in_the_large_cell": 3.21}, "below_conduction_band_in_HSE06_eV": 1.54}, {"transition": "(0/-1)", "above_valence_band_eV": {"HSE06": 5.21, "r2SCAN": 4.43, "r2SCAN_in_the_large_cell": 4.38}, "below_conduction_band_in_HSE06_eV": 0.09}]}, "v_C": {"stable_charges_in_HSE06": [2, 1, 0, -1, -2], "charge_transition_levels": [{"transition": "(+2/+1)", "above_valence_band_eV": {"HSE06": 0.28, "r2SCAN": -0.13, "r2SCAN_in_the_large_cell": -0.12}, "below_conduction_band_in_HSE06_eV": 5.02}, {"transition": "(+1/0)", "above_valence_band_eV": {"HSE06": 0.75, "r2SCAN": 0.38, "r2SCAN_in_the_large_cell": 0.4}, "below_conduction_band_in_HSE06_eV": 4.55}, {"transition": "(0/-1)", "above_valence_band_eV": {"HSE06": 2.24, "r2SCAN": 1.79, "r2SCAN_in_the_large_cell": 1.8}, "below_conduction_band_in_HSE06_eV": 3.06}, {"transition": "(-1/-2)", "above_valence_band_eV": {"HSE06": 4.79, "r2SCAN": 4.21, "r2SCAN_in_the_large_cell": 4.19}, "below_conduction_band_in_HSE06_eV": 0.52}]}}, "states": [{"method": "HSE06, with r²SCAN's change to the finer mesh in its energy", "charge": 2, "stable_for_fermi_levels_eV": null, "net_spin_μB": 0, "structure": "One S lies about midway between a 4-fold site of C and a 4-fold site of C, both empty, with 6 C at 1.95 to 2.00 Å.", "energy_eV": {"HSE06": -392.999}, "of_which_Kumagai_Oba_correction_eV": 0.985}, {"method": "HSE06, with r²SCAN's change to the finer mesh in its energy", "charge": 1, "stable_for_fermi_levels_eV": null, "net_spin_μB": 1, "structure": "One S lies about midway between a 4-fold site of C and a 4-fold site of C, both empty, with 6 C at 1.95 to 1.98 Å. Its largest moments, in μB, are 0.13 on C, 0.13 on C, 0.13 on C and 0.13 on C.", "energy_eV": {"HSE06": -393.632}, "of_which_Kumagai_Oba_correction_eV": 0.27}, {"method": "HSE06, with r²SCAN's change to the finer mesh in its energy", "charge": 0, "stable_for_fermi_levels_eV": [0.0, 3.63], "net_spin_μB": 0, "structure": "One S lies about midway between a 4-fold site of C and a 4-fold site of C, both empty, with 6 C at 1.94 Å.", "energy_eV": {"HSE06": -393.631}, "of_which_Kumagai_Oba_correction_eV": 0, "nearest_atoms": ["S 0.00 0.00 0.00", "C 0.56 1.31 -1.31", "C 1.31 0.56 1.31", "C -1.31 -0.56 -1.31", "C -0.56 -1.31 1.31", "C -1.32 1.32 0.56", "C 1.32 -1.32 -0.56"]}, {"method": "HSE06, with r²SCAN's change to the finer mesh in its energy", "charge": -1, "stable_for_fermi_levels_eV": [3.63, 4.6], "net_spin_μB": 1, "structure": "One S lies about midway between a 4-fold site of C and a 4-fold site of C, both empty, with 6 C at 1.97 to 1.98 Å. Its largest moments, in μB, are 0.17 on S.", "energy_eV": {"HSE06": -389.996}, "of_which_Kumagai_Oba_correction_eV": 0.293, "nearest_atoms": ["S 0.00 0.00 0.00", "C 1.34 0.54 1.34", "C 0.54 1.34 -1.34", "C -1.34 -0.54 -1.34", "C -0.54 -1.34 1.34", "C -1.34 1.34 0.54", "C 1.34 -1.34 -0.54"]}, {"method": "HSE06, with r²SCAN's change to the finer mesh in its energy", "charge": -2, "stable_for_fermi_levels_eV": [4.6, 5.3], "net_spin_μB": 0, "structure": "One S lies about midway between a 4-fold site of C and a 4-fold site of C, both empty, with 6 C at 2.00 Å.", "energy_eV": {"HSE06": -385.4}, "of_which_Kumagai_Oba_correction_eV": 1.186, "nearest_atoms": ["S 0.00 0.00 0.00", "C -1.37 1.37 0.52", "C -1.37 -0.52 -1.36", "C 0.52 1.37 -1.36", "C 1.37 0.52 1.37", "C -0.52 -1.37 1.37", "C 1.37 -1.37 -0.52"]}], "search": {"charges_tried": [-4, -3, -2, -1, 0, 1, 2, 3, 4], "r2SCAN_relaxations_in_the_small_cell": 283, "r2SCAN_relaxations_in_the_main_cell": 20, "HSE06_relaxations": 7}, "host_crystal": {"lattice": "relaxed in r²SCAN", "primitive_cell_Å": ["0.0000 1.7800 -1.7800", "-1.7800 -1.7800 0.0000", "0.0000 1.7800 1.7800"], "atoms_Å": ["C -1.3350 0.4450 -1.3350", "C -0.4450 1.3350 1.3350"], "static_permittivity_in_r2SCAN_xx_yy_zz": [5.8, 5.8, 5.8], "supercells": {"small": {"atoms": 96, "nearest_image_Å": 8.7}, "main": {"atoms": 216, "nearest_image_Å": 10.7, "matrix": [[-3, 0, 3], [-3, 0, -3], [-3, -6, -3]], "k_point": [0.23, -0.23, -0.25]}, "large": {"atoms": 512, "nearest_image_Å": 14.2}}}, "notes_on_the_results": {"notes_with_values_in_HSE06_unless_they_name_another_method": ["v_C(0) has another spin within 0.1 eV, so its spin is undecided."]}, "run_times": ["search of many r²SCAN relaxations, four at a time, in the small cell, 14 runs (95 to 96 atoms): 174 to 682 s each on 16 vCPUs (AMD EPYC).", "r²SCAN relaxation, in the main cell, 24 runs: 29 to 92 s each on 8 vCPUs (AMD EPYC).", "HSE06 band edges, in the primitive cell (2 atoms): 8 s on 32 vCPUs (AMD EPYC).", "r²SCAN band edges, in the primitive cell, 2 runs (2 atoms): 6 to 27 s each on 32 vCPUs (AMD EPYC).", "HSE06 relaxation, in the main cell, 8 runs: 4 to 9 s each on one H100.", "r²SCAN single point, in the main cell on 2×2×2 k-points, 19 runs: 36 to 112 s each on 16 vCPUs (AMD EPYC).", "r²SCAN single point, in the main cell, 7 runs: 24 to 61 s each on 8 vCPUs (AMD EPYC).", "r²SCAN relaxation, in the large cell: 44 s on 32 vCPUs (AMD EPYC).", "r²SCAN relaxation, in the large cell, 5 runs: 5 to 8 s each on one H100."]}